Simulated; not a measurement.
{"formula": "SrCaSn2S4", "space_group": "P2/m", "property": "orbital make-up of the electronic states", "method": {"name": "r²SCAN+rVV10, with Löwdin's projections of the states", "program": "our DFT code", "known_error": "In our tests on 61 crystals, our DFT code and VASP agreed within 0.05 eV on a centre and 1 point on a share nine times in ten, but another choice of orbitals often changes a share by 10 to 60% of itself, and typically moves a centre by 0.1 eV, or by 0.3 for an early metal's d and 0.7 for a metal's p."}, "notes": ["Our DFT code projects the states on free atoms' orbitals, made orthogonal by Löwdin's method, and our own script averages over energy, so counts and shares are approximate.", "A shell's centre is the mean energy of the middle 80% of its filled states, over all its element's atoms, and its marks are the means around their 10% and 90% points. Its count includes its share of the bonds, so a formally empty shell has one too.", "Energies are from the valence-band top, and states are counted down to −17 eV. A shell may have gaps between its marks, so its centre is a mean and needn't be a level. Weight in a distant band can pull a mark far out, and the centre too.", "The shares of the highest filled and the lowest empty state are means over any states that are degenerate with them. Those within 0.3 eV can differ, since a flatter band nearby can outweigh that state.", "The rest of the states lies in shells that aren't named, such as most elements' outer s, or in no orbital, as between the atoms. Most metals' empty p shells aren't projected on, so their neighbours' counts and shares take in part of that weight.", "The empty d shells of Sr and Ca are projected on for the shares, and not for the counts.", "The d shells of Sr and Ca are wide enough to take in part of the neighbours' states, so their weight in the filled states can be too high.", "These states are calculated without spin–orbit coupling, which would split Sn 5p.", "The remaining notes are on the crystal's structure and ground state.", "The gap in r²SCAN+rVV10 is typically 20 to 30% too narrow, by our tests."], "structure": {"cell": {"a": 7.148, "b": 4.126, "c": 7.2, "beta": 109.29}, "sites": [["Sr", "1a", 0, 0, 0], ["Ca", "1e", 0.5, 0.5, 0], ["Sn", "1f", 0, 0.5, 0.5], ["Sn", "1g", 0.5, 0, 0.5], ["S", "2m", 0.259, 0, 0.7557], ["S", "2n", 0.257, 0.5, 0.2484]], "relaxed_in": "r²SCAN+rVV10", "starting_structure": "a calculated one from the Alexandria database"}, "values": {"filled_shells": {"Sn 5s": {"electrons_per_atom": 1.9, "centre_eV": -5.51, "lower_mark_eV": -8.4, "upper_mark_eV": -0.7}, "Sn 5p": {"electrons_per_atom": 1.6, "centre_eV": null, "lower_mark_eV": null, "upper_mark_eV": -2.8}, "S 3p": {"electrons_per_atom": 5.0, "centre_eV": -2.88, "lower_mark_eV": -5.0, "upper_mark_eV": -1.3}}, "shares_within_0.3_eV_of_the_valence_band_top_percent": {"S 3p": 62, "Sn 5s": 27, "Sr 4d": 3, "Sn 5p": 2, "Ca 3d": 1, "the rest": 5}, "shares_within_0.3_eV_of_the_conduction_band_bottom_percent": {"Sn 5p": 59, "S 3p": 6, "Ca 3d": 3, "Sr 4d": 2, "Sn 5s": 1, "the rest": 29}, "shares_of_the_highest_filled_state_percent": {"S 3p": 67, "Sn 5s": 29, "the rest": 5}, "shares_of_the_lowest_empty_state_percent": {"Sn 5p": 58, "Ca 3d": 3, "S 3p": 2, "Sr 4d": 1, "the rest": 36}}, "ground_state": {"method": "r²SCAN+rVV10", "program": "our DFT code", "energy_above_hull_meV_per_atom": 105, "magnetic_order": "none"}, "notes_on_the_results": {"notes": ["Part of Sn 5p lies far down, among the s bands, which pull its lower mark down to −12.7 eV, and can pull its centre too, which comes out at −4.79 eV, so neither is given as a value."]}, "run_times": {"this_property": ["Our DFT code, r²SCAN+rVV10 single point with density of states, 2 runs (8 atoms, 96 k-points, 1,008-point k-mesh for the density of states): 23 s each on 16 vCPUs (AMD EPYC).", "Of these, the runs added for the analysis of the shells (methods run: r²SCAN+rVV10) used 6.1 vCPU-minutes.", "Of these, the runs added for the analysis of the band edges (methods run: r²SCAN+rVV10) used 6.1 vCPU-minutes.", "A calculation may also rest on runs that weren't added for it."]}}